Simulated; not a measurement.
{"formula": "Ca2SiO4", "space_group": "P2_1/c", "property": "point defect", "of": {"defect": "O vacancy", "site": ["O", "4e", 0.1499, 0.1679, 0.1375]}, "method": {"name": "DD-RSH-CAM supercell at one k-point, with the atoms held where r²SCAN left them after a search in PBEsol, and corrected for its size", "program": "VASP 6.6.1, with our DFT code for the band gap and the permittivities, and pydefect 0.10.1 for the correction", "known_error": "Seven anion vacancies' levels were 0.2 eV from measured ones on average."}, "notes": ["The remaining notes are on the crystal's structure and ground state.", "A real form can lie above another if it is made at high pressure or temperature. DFT can also misrank two forms, as r²SCAN puts rutile above anatase, and hcp Co above bcc.", "The gap in r²SCAN is typically 20 to 30% too narrow, by our tests."], "caution": "Some of these results are doubtful; see the notes after them.", "structure": {"cell": {"a": 5.505, "b": 6.738, "c": 10.387, "beta": 117.03}, "sites": [["Ca", "4e", 0.017, 0.0023, 0.2985], ["Ca", "4e", 0.2952, 0.6562, 0.5688], ["Si", "4e", 0.3494, 0.2184, 0.5817], ["O", "4e", 0.1499, 0.1679, 0.1375], ["O", "4e", 0.2752, 0.1704, 0.9271], ["O", "4e", 0.2755, 0.5138, 0.0583], ["O", "4e", 0.3287, 0.7501, 0.3066]], "relaxed_in": "r²SCAN", "starting_structure": "a measured one from the Crystallography Open Database"}, "values": {"host_band_gap_eV": 8.56, "stable_charges": [2, 0, -1, -2], "transition_levels": [{"charges": "+2/0", "above_valence_band_eV": 5.23, "below_conduction_band_eV": 3.32}, {"charges": "0/-1", "above_valence_band_eV": 7.75, "below_conduction_band_eV": 0.81}, {"charges": "-1/-2", "above_valence_band_eV": 8.43, "below_conduction_band_eV": 0.13}]}, "ground_state": {"method": "r²SCAN", "program": "our DFT code", "energy_above_hull_meV_per_atom": 14, "magnetic_order": "none"}, "notes_on_the_results": {"notes": ["Charges from +2 to −2 were calculated, in a supercell of 112 atoms whose images lie 11.5 Å apart. There, at one mean-value k-point, away from Γ, VASP relaxed eleven defect structures with PBEsol, and then, with r²SCAN, the best at each charge that the defect held. A relaxation stops, often at its first step in the second functional, once it is predicted to gain under 4 meV more in the first or 8 meV in the second, and that gain is counted. One that runs out of steps may have up to 50 meV left. The size correction (after Kumagai and Oba) uses a static permittivity of 11.0 to 13.6 by axis. Of three sites it is on the one that is lowest at a charge of +2, by 0.91 and 1.29 eV in PBEsol. Its other charges were started only there, and on another site its levels may differ. Of the four sites that O has, only three were calculated.", "VASP then ran DD-RSH-CAM on five of the defect's structures and on the perfect cell, with the atoms held. Those are the states that were stable in r²SCAN or might become so, and the hybrid hasn't tested any other charge. The valence-band top is the perfect cell's highest level, moved by r²SCAN's step from its k-point to the true top, and the gap of 8.6 eV is DD-RSH-CAM's by our DFT code. DD-RSH-CAM's share of exact exchange falls from 100% at short range to 32% at long range, which is the inverse of the crystal's electronic permittivity, and is half way between at 0.3 Å.", "As the Fermi level rises through the gap, the defect's charge goes from +2 to 0, then −1, then −2. (+2/0) lies 5.23 eV above the valence-band top and 3.32 eV below the conduction-band bottom. It takes more than one electron at once (negative U), and there the charge +1 lies 0.59 eV higher. (0/−1) lies 7.75 eV above the valence-band top and 0.81 eV below the conduction-band bottom. (−1/−2) lies 8.43 eV above the valence-band top and 0.13 eV below the conduction-band bottom.", "Counting from the valence-band top, the study from r²SCAN's energies, in HSE06's gap of 6.6 eV, has (+2/0) at 3.70 eV; (0/−1) at 6.14 eV. That puts (+2/0) 2.94 eV and (0/−1) 0.50 eV below HSE06's conduction-band bottom.", "At a charge of +2, its nearest Si (at first 1.64 Å away) moves about 0.85 Å outwards. At a charge of 0, its nearest Si (at first 1.64 Å away) moves about 0.2 Å inwards. At a charge of −1, with one unpaired electron and 82% of the atoms' spin on five Ca, one O and one Si, its nearest Si (at first 1.64 Å away) moves about 0.1 Å inwards. At a charge of −2, its nearest Si (at first 1.64 Å away) moves about 0.05 Å inwards.", "At a charge of 0, DD-RSH-CAM leaves a force of 1.0 eV/Å, net of any in the perfect cell, on an atom, so that state might gain up to some tenths of an eV by relaxing.", "That near the conduction-band bottom, and at so high a charge, (−1/−2) may not lie in the gap at all, given the error of the correction for the cell's size.", "In the study in r²SCAN, the last electron at a charge of −1 and −2 is bound hardly more deeply, if at all, than one that traps itself in the perfect crystal, which gains 0.65 eV with its self-interaction avoided. So it may belong or pass to the host, and those charges may not be stable. In our tests on nine oxides of Zn, Cd or main-group metals, DD-RSH-CAM's gap was always wider than the measured one, by 0.7 eV on average. So this gap may be too wide, and levels may lie nearer one edge or both than is given.", "The remaining notes are on the crystal's structure and ground state.", "The crystal lies 14 meV per atom above another structure of this formula, a measured one (COD 9014595) in space group Pnma."]}, "run_times": {"this_property": ["Our DFT code, r²SCAN DFPT permittivity and Born charges with their ground state (28 atoms, 30 k-points, further k-points of its own for the field's response): 10 s on 16 vCPUs (AMD EPYC).", "Our DFT code, RPA@r²SCAN dielectric matrix at one q-point with its ground state (28 atoms, 2 k-points, 1,432 empty bands, 150 eV screening cutoff): 42 s on 16 vCPUs (AMD EPYC).", "Our DFT code, DD-RSH-CAM single point (28 atoms, 18 k-points): 80 s on 16 vCPUs (AMD EPYC).", "Our DFT code, r²SCAN single point (28 atoms, 30 k-points): 12 s on 4 vCPUs (AMD EPYC).", "Our DFT code, HSE06 single point (28 atoms, 18 k-points): 55 s on 16 vCPUs (AMD EPYC).", "Our DFT code, r²SCAN single point with band energies (28 atoms, 72 k-points, bands at 4 k-points): 8 s on 16 vCPUs (AMD EPYC).", "Our DFT code, r²SCAN DFPT Γ-point phonons, permittivity and Born charges with their ground state (28 atoms, 30 k-points, further k-points of its own for the field's response): 61 s on 16 vCPUs (AMD EPYC).", "pydefect, finite-size charge corrections, 18 runs: 2 to 3 s each on 4 vCPUs (AMD EPYC), summing to 41 s.", "Its runs, timed or not, include those on the perfect crystal, and the semilocal search for the defect's structures."]}}